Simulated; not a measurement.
{"formula": "Zn2GaSbO6", "space_group": "R3", "property": "dielectric response", "method": {"name": "r²SCAN perturbation theory, at 0 K", "program": "dft", "known_error": "In our tests against measurements, in r²SCAN, electronic permittivities of main-group and closed-shell compounds were typically 4% too high (65 crystals), and static ones under 20 were 4% off (85, mostly measured at room temperature)."}, "notes": ["The indices and the reflectance, at normal incidence, hold well below the gap and above the vibrations, and the polarisability is by Clausius and Mossotti's relation. A single permittivity is a mean over directions, and the single index and the reflectance follow from the mean electronic permittivity. The principal indices are listed lowest first, and the birefringence is their spread.", "Tensors have x along a and y in the plane of a and b, and a Born tensor is that of the atom at its site's listed position, with a row for each direction of the field. An element's sites are numbered in the structure's order.", "The listed frequencies are harmonic, at Γ and transverse, with each degenerate set given once. Stability away from Γ wasn't calculated.", "The static permittivity is for a cell that keeps its shape, so it leaves out any part from a piezoelectric strain.", "The values leave out spin–orbit coupling.", "The remaining notes are on the crystal's structure and ground state.", "The gap of an oxide of Zn, Cd, In or tetravalent Sn in r²SCAN is often half the real one."], "structure": {"cell": {"a": 5.153, "c": 13.606}, "sites": [["Zn", "3a", 0, 0, 0], ["Zn", "3a", 0, 0, 0.4988], ["Ga", "3a", 0, 0, 0.2207], ["Sb", "3a", 0, 0, 0.7173], ["O", "9b", 0.0441, 0.3502, 0.7903], ["O", "9b", 0.0438, 0.6926, 0.2902]], "relaxed_in": "r²SCAN", "starting_structure": "a calculated one from the Alexandria database"}, "values": {"static_permittivity": 16.1, "electronic_permittivity": 4.26, "ionic_permittivity": 11.9, "refractive_index": 2.06, "principal_refractive_indices": [2.042, 2.074, 2.074], "birefringence": 0.032, "reflectance_below_the_gap": 0.12, "electronic_polarisability_Å3_per_formula_unit": 13.0, "static_permittivity_tensor": [[12.7, 0, 0], [0, 12.7, 0], [0, 0, 22.9]], "electronic_permittivity_tensor": [[4.3, 0, 0], [0, 4.3, 0], [0, 0, 4.17]], "born_charges_e": [{"site": "Zn1", "mean": 2.28, "tensor": [[2.41, 0.04, 0], [-0.04, 2.41, 0], [0, 0, 2.02]]}, {"site": "Zn2", "mean": 2.34, "tensor": [[2.35, 0.09, 0], [-0.09, 2.35, 0], [0, 0, 2.32]]}, {"site": "Ga", "mean": 3.59, "tensor": [[3.55, -0.3, 0], [0.3, 3.55, 0], [0, 0, 3.67]]}, {"site": "Sb", "mean": 4.72, "tensor": [[4.74, 0.14, 0], [-0.14, 4.74, 0], [0, 0, 4.68]]}, {"site": "O1", "mean": -2.16, "tensor": [[-2.0, 0.04, 0.19], [0.03, -2.38, -0.49], [0.31, -0.52, -2.11]]}, {"site": "O2", "mean": -2.15, "tensor": [[-2.34, 0.11, -0.36], [0.1, -1.98, 0.36], [-0.31, 0.44, -2.13]]}], "infrared_active_frequencies_cm-1": [112, 143, 170, 204, 235, 237, 269, 304, 313, 420, 421, 466, 495, 537, 549, 611, 666, 717], "permittivity_that_each_adds": [0.61, 2.22, 0.57, 0.11, 2.67, 1.73, 0.07, 0.19, 0.37, 2.24, 0.0, 0.04, 0.51, 0.05, 0.03, 0.28, 0.17, 0.0], "other_optical_frequencies_cm-1": [], "highest_polar_longitudinal_frequency_cm-1": 725}, "ground_state": {"method": "r²SCAN", "program": "dft", "energy_above_hull_meV_per_atom": 42, "magnetic_order": "none"}, "notes_on_the_results": {"notes": ["Of the 11.9 that the ions add to the mean permittivity, 2.67 comes from the vibration at 235 cm⁻¹ (kinetic energy 53% Ga and 41% O), 2.24 from that at 420 cm⁻¹ (84% O) and 2.22 from that at 143 cm⁻¹ (70% Zn and 16% O). The lowest vibration that adds 0.1 or more is at 112 cm⁻¹ (82% Zn and 11% Sb), and adds 0.61. The polar vibrations' mean frequency, weighted by what each adds and taken over inverse squares, is 205 cm⁻¹.", "The lowest optical vibration's kinetic energy is 82% Zn and 11% Sb, and the highest one's 100% O."]}, "run_times": {"this_property": ["r²SCAN DFPT Γ-point phonons, permittivity and Born charges with their ground state (10 atoms, 162 k-points, further k-points of its own for the field's response): 39 s on 16 vCPUs (Intel Xeon)."]}}